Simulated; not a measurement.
{"formula": "TaRh2Cu", "space_group": "Fm-3m", "property": "Bader charges", "method": {"name": "r²SCAN, with Bader's analysis of the density", "program": "our DFT code", "known_error": "In our tests on over 100 crystals, our DFT code's and VASP's mean charges of an element differed by 0.01 e in the median, and by about 0.3 e at most, in perchlorates, where our DFT code's match a calculation with all the electrons."}, "notes": ["A Bader charge is not an oxidation state: in a salt it's usually smaller, and in an alloy it also counts how the atoms share the space.", "Our own script averages the atoms' charges, and gives any maximum of the density on a bond between two like atoms of a non-metal or metalloid to those atoms.", "Electrons between the atoms, as in an electride, count as an atom's unless the density has a maximum there.", "The values leave out spin–orbit coupling."], "structure": {"cell": {"a": 6.095}, "sites": [["Ta", "4a", 0, 0, 0], ["Rh", "8c", 0.25, 0.25, 0.25], ["Cu", "4b", 0.5, 0.5, 0.5]], "relaxed_in": "r²SCAN", "starting_structure": "a calculated one from the Alexandria database"}, "values": {"mean_charges_e": {"Ta": 1.55, "Rh": -0.79, "Cu": 0.04}, "mean_basin_volumes_Å3": {"Ta": 12.5, "Rh": 16.5, "Cu": 11.2}}, "ground_state": {"method": "r²SCAN", "program": "our DFT code", "energy_above_hull_meV_per_atom": 0, "magnetic_order": "none"}, "notes_on_the_results": {"notes": ["The remaining notes are on the crystal's structure and ground state.", "The crystal's relaxation began in space group I4/mmm with 4 atoms in the primitive cell, and ended within 0.03 Å of the higher symmetry of space group Fm-3m."]}, "run_times": {"this_property": ["Our DFT code, r²SCAN single point with Bader charges (4 atoms, 16×16×16 k-mesh): 47 s on 4 vCPUs (Intel Xeon)."]}}